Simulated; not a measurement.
{"property": "charge levels of a point defect", "host": "zinc-blende GaAs", "formula": "GaAs", "space_group": "F-43m", "defect": "Be on a site of Ga", "symbol": "Be_Ga", "method": "The defects' values and the gaps are calculated by DFT, and not measured. The main ones are the hybrid HSE06's, with r²SCAN's beside them where those were obtained. The program is the DFT code, a plane-wave PAW code, at 420 eV, with one mean-value k-point in each supercell. In every functional the cell is held at r²SCAN's lattice, and the host's sites and the distances between them are r²SCAN's. At each charge r²SCAN relaxed many starts in the small cell (sites, bonds made or broken, spins and random moves), and the best of those in the main cell. HSE06 then relaxed the best few at the charges that might be stable, with further starts where a carrier might settle on one atom. In the main cell the lowest states' energies add r²SCAN's change from that k-point to a 2×2×2 mesh. Charged cells have Kumagai and Oba's correction (Phys. Rev. B 89, 195205), by our own code, with the static permittivity. Band edges are the perfect crystal's in the same functional, a hybrid's from a coarse mesh plus r²SCAN's change to a fine one, and they aren't shifted to the measured gap. As a check of the size, r²SCAN's lowest structures were relaxed again in the large cell. There is no spin–orbit coupling, dispersion term or vibrational energy. Each run's spin is collinear and fixed. Open shells with no net spin were tried only on dangling bonds in a covalent crystal, or where some moments had turned over by themselves. Holes on separate anions were mostly tried only with parallel spins, so their net spin is undecided.", "known_error": "Against 60 measured levels of pairs, most of them in Si and none a deep one in an oxide, this method's HSE06 missed by 0.09 eV on average and by at most 0.42, so close levels or spins may be in the wrong order, and 14 of the 60 came out metastable or at or beyond a band's edge. Against 18 measured binding energies HSE06 missed by 0.21 eV on average and by at most 0.74, nearly always binding too strongly. Other functionals' values weren't checked against measurements. Levels in wide-gap oxides and nitrides are probably less sure, since they move with the share of exact exchange. The large cell moved about 95% of r²SCAN's levels and bindings by 0.09 eV or less, though it tends to move a layered host's further. Searching 61 defects again, with three times the random moves, found a lower state in HSE06 for 5 of them, by 0.2 to 0.5 eV, and at 7 of 183 stable charges.", "definitions": "Each charge has the lowest sites, shape and spin that were found for it, so a level may join states on unlike sites. Levels are thermodynamic. Stable charges, structures and unlabelled values are HSE06's. A level at or just beyond an edge is of a localised state, and may lie inside the real gap, above all where HSE06's is too narrow. Another functional's values are for the same charges, from its own valence band, and may lie outside its own gap. They're left out where no such state was obtained in it, or its lowest isn't counted. A state isn't counted if a carrier has over 30% of its weight spread on the far half of the atoms, so shallow, hydrogen-like levels are missing, and such a donor or acceptor shows as charged across the gap. Nor is one in which the host breaks down at an extreme charge, by joining its anions with more holes than the parts bring or by further atoms leaving their sites, though most that have a milder charge's shape do count, as do most pairs with v_O at +2. Such states weren't searched in full. A state's energy is its cell's less the perfect cell's, with its electrons exchanged at the valence band's top and no reservoir for its atoms. Its nearest atoms are in Å from its middle. An atom's moment is the spin in its share of the cell, which can be a neighbour's dangling bond's. A small v is a vacancy.", "notes_with_values_in_HSE06_unless_they_name_another_method": [], "band_gap_eV": {"HSE06": 1.35, "r2SCAN": 0.96}, "stable_charges_in_HSE06": [-1], "charge_transition_levels": [], "states": [{"method": "HSE06, with r²SCAN's change to the finer mesh in its energy", "charge": -1, "stable_for_fermi_levels_eV": [0.0, 1.35], "net_spin_μB": 0, "structure": "One Be lies on a 4-fold site of Ga, with 4 As at 2.28 to 2.29 Å.", "energy_eV": {"HSE06": 3691.613}, "of_which_Kumagai_Oba_correction_eV": 0.12, "nearest_atoms": ["Be 0.00 0.00 0.00", "As -1.32 -1.31 1.32", "As 1.31 -1.32 -1.32", "As 1.31 1.32 1.32", "As -1.32 1.32 -1.32"]}], "search": {"charges_tried": [-3, -2, -1, 0, 1], "r2SCAN_relaxations_in_the_small_cell": 135, "r2SCAN_relaxations_in_the_main_cell": 5, "HSE06_relaxations": 1}, "host_crystal": {"lattice": "relaxed in r²SCAN", "primitive_cell_Å": ["2.8335 -2.8335 0.0000", "-2.8335 0.0000 -2.8333", "2.8335 2.8335 0.0000"], "atoms_Å": ["Ga 0.0000 0.0000 0.0000", "As 1.4167 -1.4167 -1.4167"], "static_permittivity_in_r2SCAN_xx_yy_zz": [13.6, 13.6, 13.6], "supercells": {"small": {"atoms": 64, "nearest_image_Å": 11.3}, "main": {"atoms": 216, "nearest_image_Å": 17.0, "matrix": [[3, 6, 3], [3, 0, 3], [3, 0, -3]], "k_point": [0.23, -0.23, -0.25]}, "large": {"atoms": 440, "nearest_image_Å": 23.7}}}, "run_times": ["search of many r²SCAN relaxations, four at a time, in the small cell, 5 runs (64 atoms): 372 to 1,828 s each on 16 vCPUs (AMD EPYC).", "r²SCAN relaxation, in the main cell: 72 s on 32 vCPUs (AMD EPYC).", "r²SCAN relaxation, in the main cell, 5 runs: 6 to 11 s each on one H100.", "HSE06 band edges, in the primitive cell (2 atoms): 15 s on 32 vCPUs (AMD EPYC).", "r²SCAN band edges, in the primitive cell, 2 runs (2 atoms): 6 to 25 s each on 32 vCPUs (AMD EPYC).", "HSE06 relaxation, in the main cell, 2 runs: 16 to 18 s each on one H100.", "r²SCAN single point, in the main cell on 2×2×2 k-points: 273 s on 32 vCPUs (AMD EPYC).", "r²SCAN single point, in the main cell on 2×2×2 k-points, 2 runs: 11 s each on one H100.", "r²SCAN single point, in the main cell: 5 s on one H100.", "r²SCAN relaxation, in the large cell, 2 runs: 14 to 18 s each on one H100."]}